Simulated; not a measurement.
{"step": "SiBrCl2* → SiBrCl* + Cl*", "face": "TiSi(210)", "about": "Part of a network of reactions for the thermal atomic layer deposition of TiSi on itself. The slab was cut from the crystal at rev-vdW-DF2's lattice (a = 6.520, b = 3.632, c = 4.994 Å), and is 8.2 Å thick, with its lowest 56% of atoms held and Si outermost. In rev-vdW-DF2 it had the lowest surface energy of 38 endings of 9 low-index faces that aren't polar, each in its smallest cell, at chemical potentials midway between those of the film's equilibria with its two neighbouring solids. In rev-vdW-DF2's tests of this slab with Cl, CO and an adatom, a finer k-mesh than the energies' moved an energy of adsorption by up to 0.005 eV (0.3%), a wider cell (where the site was the same) by 0.006 eV (0.4%), and more held layers by 0.03 eV (1.6%), where the percentages are of those energies' mean size.", "method": "Plane-wave PAW DFT in our DFT code. rev-vdW-DF2 made the structures and vibrations, from starts that learned potentials proposed, and r²SCAN+rVV10, optB88-vdW and RPBE are single points on those structures. optB88-vdW is close kin to rev-vdW-DF2, so their agreement shows little, and RPBE has no dispersion, so it binds large fragments too weakly. A star marks what is adsorbed. Each fragment is alone in its cell on a clean face, where a film that grows is crowded and rough. Energies are electronic, with no zero-point energy unless they say so. The slab is Ti32Si32, with its lowest 36 atoms held, in a cell of 0.97 nm² by 25 Å, with a dipole correction. Its k-mesh is 2×2 shifted for structures and 3×3 shifted for energies, which are extrapolated from a Gaussian smearing of 0.2 eV. Each energy had a search for lower electronic states. rev-vdW-DF2's also tested for a magnet, and the other methods have spin only where it found one. Wavenumbers are with the slab held still, so by the reduced mass the stretch of a bond to one of its atoms is too low, by up to about half where that atom is much the lighter. Reactants and products are each at their lowest found, and apart, from runs that aren't among those timed here. Atoms count as bonded within 1.22 times the sum of their covalent radii plus 0.1 Å, and hollows of different stacking aren't told apart.", "search": "The learned potential PET-MAD began 18 scans and 40 guesses with the bonds half made, and refined the lowest, which it also tried at 24 other places. Another learned potential climbed from 32 copies of the lowest tops. DFT tried 3 of the lowest paths, and a lower one may exist. Moves between sites and conformers are taken to be faster than the step. One calculator jumped between all these structures, which is the likely cause of any warning on its trajectory's energy.", "known_errors": ["Against 15 barriers of small molecules on Ru, Rh, Ir and NiAl, derived from measurements (three are those of functionals that match molecular beams, one of them RPBE), the mean absolute error was 0.41 eV (46% of the mean size) in rev-vdW-DF2, 0.50 (55%) in r²SCAN+rVV10, 0.35 (39%) in optB88-vdW and 0.16 (18%) in RPBE. On average rev-vdW-DF2 put the 7 from the gas 0.56 eV (77%) too low, the 5 splittings on the surface 0.29 eV (31%) too low and the 3 recombinations 0.28 eV (22%) too high. In rev-vdW-DF2, 29 differences between them of over 0.2 eV (0.87 on average) were 58% off, and 86% had the right sign. So rev-vdW-DF2 missed our pass mark (0.2 eV and 25%, with differences under 50% off and 85% right in sign). RPBE met it. Trends between faces are barely tested. No measured case had a halogen, a precursor or a large ligand, or was on Mo or a silicide.", "A random 162 steps were searched again on PET-MAD alone, about three times as hard and from another seed. In rev-vdW-DF2 its top was over 0.1 eV lower (about 14% of a typical barrier) in 24, and that much higher in 11. Only 10 of the lower ones were converged saddles that lead to the products, and those were at most 0.5 eV lower.", "As a test of the program alone, VASP made r²SCAN+rVV10 single points on the same structures for 1099 steps of smaller fragments without spin. Its barriers differed from our DFT code's by a mean 0.004 eV (0.6% of their mean size), and by at most 0.03."], "outcome": "The top is a saddle that was converged on DFT's forces, with a negative curvature along its mode. DFT relaxations from its two sides gave the structures before and after it. Those could stop at 0.05 eV/Å, so either may be a shelf and no true minimum.", "top_above_the_reactants_eV": {"rev-vdW-DF2": 0.13, "r²SCAN+rVV10": 0.18, "optB88-vdW": 0.12, "RPBE": 0.13, "range": "0.06 eV, 43% of their mean size (0.06 eV without RPBE)"}, "reaction_energy_eV": {"rev-vdW-DF2": -0.15, "r²SCAN+rVV10": -0.07, "optB88-vdW": -0.16, "RPBE": -0.06, "range": "0.10 eV, 91% of their mean size (0.09 eV without RPBE)", "signs": "agree"}, "rates": {"about": "By transition-state theory, at kT/h over the highest in free energy of the top and the two sides, with no tunnelling, diffusion or count of equivalent paths. Where two fragments meet, a constant is per site, and is to be multiplied by both coverages. The adsorbate's atoms vibrate harmonically on a rigid slab, with imaginary modes and those under 50 cm⁻¹ raised to that, which understates the entropy of what is loosely bound.", "°C": [200, 300, 400], "forward": {"rev-vdW-DF2_zero_point_change_to_the_top_eV": -0.01, "rev-vdW-DF2_prefactor_over_the_top_at_300_°C_per_s": "5.1e+12", "log10_rate_constant_per_s": {"rev-vdW-DF2": [11.4, 11.6, 11.8], "r²SCAN+rVV10": [10.9, 11.2, 11.4], "optB88-vdW": [11.6, 11.8, 11.9], "RPBE": [11.4, 11.6, 11.8], "range": [0.7, 0.6, 0.5], "range_without_RPBE": [0.7, 0.6, 0.5]}}, "backward": {"rev-vdW-DF2_zero_point_change_to_the_top_eV": 0.0, "rev-vdW-DF2_prefactor_over_the_top_at_300_°C_per_s": "2.5e+12", "log10_rate_constant_per_s": {"rev-vdW-DF2": [9.3, 9.9, 10.2], "r²SCAN+rVV10": [9.7, 10.2, 10.5], "optB88-vdW": [9.4, 9.9, 10.3], "RPBE": [10.3, 10.7, 10.9], "range": [1.0, 0.8, 0.7], "range_without_RPBE": [0.4, 0.3, 0.3]}}}, "in_rev-vdW-DF2": {"apart": {"SiBrCl2*": "Si to 1 Ti; Cl to 1 Ti; Br to 1 Ti", "Cl*": "Cl to 1 Ti", "SiBrCl*": "Cl to 1 Ti; Si to 1 Si and 2 Ti; Br to 1 Ti"}, "along_the_path": {"before": {"eV_against_the_top_on_the_structures_mesh": -0.13, "parting_Cl1–Si2_Å": 2.27, "bonded": "Cl to 1 Ti; Si to 1 Ti; Br to 1 Ti"}, "top": {"eV_against_the_top_on_the_structures_mesh": 0.0, "parting_Cl1–Si2_Å": 2.88, "bonded": "Cl to 1 Ti; Si to 1 Ti; Br to 1 Ti"}, "after": {"eV_against_the_top_on_the_structures_mesh": -0.14, "parting_Cl1–Si2_Å": 4.05, "bonded": "Cl to 1 Ti; Si to 1 Si and 2 Ti; Br to 1 Ti"}}, "at_the_top": {"bonds_to_the_slab_Å": {"Cl1–Ti(s)": [2.35], "Si2–Ti(s)": [2.43], "Br4–Ti(s)": [2.7]}, "own_bonds_Å": {"Si2–Cl3": 2.08, "Si2–Br4": 2.4}, "bader_charge_e": -0.87, "bader_charges_e": {"Cl1": -0.61, "Si2": 1.04, "Cl3": -0.72, "Br4": -0.59}, "work_function_eV": {"clean": 4.59, "with_it": 5.1}, "d_band_centre_of_the_bonded_atoms_when_clean_eV": 1.03, "largest_move_of_a_slab_atom_Å": 0.29, "wavenumbers_cm-1": "100i 41 46 63 94 111 119 135 170 255 306 507", "structure_Å": "Cl1 0.00 0.00 2.18; Si2 0.31 2.79 1.55; Cl3 1.39 3.26 3.27; Br4 -1.91 3.24 2.34; Ti(s) 0.16 -0.39 -0.13; Ti(s) 0.78 2.72 -0.84; Ti(s) -2.10 3.99 -0.25"}}, "run_times": ["a search for a fragment's poses with the learned potential PET-MAD (68 atoms): 185 s on 16 vCPUs (AMD EPYC).", "a search for a step's saddles with the learned potential PET-MAD (68 atoms): 380 s on 16 vCPUs (AMD EPYC).", "rev-vdW-DF2 search for a saddle and its ends in our DFT code, with the learned potential PET-MAD choosing the steps (68 atoms): 457 s on 16 vCPUs (Intel Xeon).", "rev-vdW-DF2 relaxation of a slab in our DFT code (64 atoms): 52 s on 16 vCPUs (Intel Xeon).", "rev-vdW-DF2 single point on a slab in our DFT code, with a search for lower electronic states, 3 runs (64 to 68 atoms): 60 to 227 s each on 16 vCPUs (AMD EPYC, Intel Xeon).", "r²SCAN+rVV10 single point on a slab in our DFT code, with a search for lower electronic states, 2 runs (64 to 68 atoms): 134 to 346 s each on 16 vCPUs (Intel Xeon).", "optB88-vdW single point on a slab in our DFT code, with a search for lower electronic states, 2 runs (64 to 68 atoms): 71 to 72 s each on 16 vCPUs (Intel Xeon).", "RPBE single point on a slab in our DFT code, with a search for lower electronic states, 2 runs (64 to 68 atoms): 23 to 32 s each on 16 vCPUs (AMD EPYC, Intel Xeon).", "searches for saddles and their ends with a learned potential, and not DFT (68 atoms): 16 s on one shared H100.", "rev-vdW-DF2 force constants of an adsorbate by finite differences in our DFT code (68 atoms): 495 s on 16 vCPUs (AMD EPYC)."]}